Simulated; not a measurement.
{"formula": "Tl2CdInCl5", "space_group": "Immm", "property": "effective masses", "method": {"name": "r²SCAN+rVV10 without spin–orbit coupling or phonons, as the bare bands' conductivity masses, averaged over each edge's carriers at 300 K", "program": "The DFT code and BoltzTraP2 26.3.1", "known_error": "In our tests against HSE06 with spin–orbit coupling, r²SCAN's mean masses were 8% off for the electrons of 12 semiconductors and 13% off for the holes of nine, which were mostly too light."}, "notes": ["A carrier's mass is the harmonic mean over directions.", "The distance to the next band is the least at one k-point, among the states within 0.1 eV of the edge.", "Spin–orbit coupling on its heavy atoms can change the masses markedly.", "Coordinates of k are in the reciprocal axes of the conventional cell.", "The remaining notes are on the crystal's structure and ground state.", "Without spin–orbit coupling, the gap in r²SCAN+rVV10 of a halide of Tl or Pb is typically about 10% too narrow."], "values": {"electron_mass_mₑ": 0.63, "electron_masses_by_direction_mₑ": {"along a": 0.58, "along b": 0.64, "along c": 0.68}, "electron_density_of_states_mass_mₑ": 0.98, "effective_density_of_conduction_states_at_300_K_per_cm3": 2.4e+19, "conduction_bottom_at": "zone-boundary point k = (0, 0.5, 0.5)", "distance_to_the_next_conduction_band_eV": 0.65, "hole_mass_mₑ": 0.87, "hole_masses_by_direction_mₑ": {"along c": 0.42, "along b": 1.1, "along a": 6.0}, "hole_density_of_states_mass_mₑ": 2.3, "effective_density_of_valence_states_at_300_K_per_cm3": 8.9e+19, "valence_top_at": "near k = (0, 0.33, 1)", "distance_to_the_next_valence_band_eV": 0.38}, "structure": {"cell": {"a": 5.013, "b": 7.207, "c": 15.152}, "sites": [["Tl", "4i", 0, 0, 0.2066], ["Cd", "2b", 0, 0.5, 0.5], ["In", "2d", 0.5, 0, 0.5], ["Cl", "2a", 0, 0, 0], ["Cl", "8l", 0, 0.2457, 0.3763]], "relaxed_in": "r²SCAN+rVV10", "starting_structure": "a calculated one from the Alexandria database"}, "ground_state": {"method": "r²SCAN+rVV10", "program": "dft", "energy_above_hull_meV_per_atom": 91, "magnetic_order": "none"}, "run_times": {"this_property": ["r²SCAN+rVV10 single point with band energies, 2 runs (9 atoms, 48 k-points): 14 s (bands at 1 k-point) and 24 s (bands at 42 k-points) on 4 vCPUs (Intel Xeon).", "r²SCAN+rVV10 single point with band energies, 5 runs (9 atoms, 48 k-points): from 9 s (bands at 232 k-points) to 19 s (bands at 251 k-points) on 16 vCPUs (Intel Xeon), summing to 69 s.", "BoltzTraP2, band interpolation and Boltzmann transport (9 atoms, 4 bands, 725 irreducible k-points): 14 s on 4 vCPUs (AMD EPYC).", "Together these used 22 vCPU-minutes."]}}